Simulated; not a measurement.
{"formula": "GaAs3O9", "space_group": "Cc", "property": "Raman spectrum", "method": {"name": "harmonic modes at Γ, from force constants, Born charges and Raman tensors by perturbation theory in r²SCAN, with Placzek's formula for a powder's areas at 532 nm and 300 K, off resonance", "program": "The DFT code, with our own scripts for the modes, their symmetries and their areas", "known_error": "In our tests on 40 insulators, half of 110 measured Raman lines were met within 1.4%, and nine in ten within 7%; the line of largest area was the one that is measured strongest in 8 of 10 crystals (whose spectra we took from memory), and no efficiency was set against a measured one."}, "notes": ["Strongest means of largest area. Widths aren't calculated, and a narrow line may stand taller.", "Only a few kinds of bond are examined in naming a mode's motion, so it may also stretch others.", "Polar modes are given at their transverse frequencies, with only the Raman area that is scattered within about 15 cm⁻¹ of those. Their longitudinal and oblique waves scatter at other frequencies, and are left out of the lines, the total and the shares.", "Stability away from Γ wasn't calculated.", "The remaining notes are on the crystal's structure and ground state.", "The gap in r²SCAN is typically 20 to 30% too narrow, by our tests."], "caution": "Some of these results are doubtful; see the notes after them.", "structure": {"cell": {"a": 13.481, "b": 6.665, "c": 9.672, "beta": 126.99}, "sites": [["Ga", "4a", 0, 0.2343, 0], ["As", "4a", 0.1295, 0.104, 0.8167], ["As", "4a", 0.2393, 0.4605, 0.7281], ["As", "4a", 0.3694, 0.0806, 0.6803], ["O", "4a", 0.0122, 0.1046, 0.8276], ["O", "4a", 0.1217, 0.0455, 0.1757], ["O", "4a", 0.1427, 0.3471, 0.7668], ["O", "4a", 0.1495, 0.3823, 0.0697], ["O", "4a", 0.2655, 0.2755, 0.6255], ["O", "4a", 0.2779, 0.0851, 0.0107], ["O", "4a", 0.3628, 0.4584, 0.4154], ["O", "4a", 0.404, 0.0309, 0.3562], ["O", "4a", 0.4819, 0.166, 0.6757]], "relaxed_in": "r²SCAN", "starting_structure": "a calculated one from the Alexandria database"}, "values": {"lines_allowed_by_symmetry": 75, "strongest_line_cm-1": 371, "strongest_line_percent_of_area": 18, "strongest_line_efficiency_1e-9_per_cm_per_sr": 120, "total_efficiency_1e-9_per_cm_per_sr": 680, "lines": [{"frequency_cm-1": 84, "symmetry": "A′", "area_percent_of_strongest": 4, "kinetic_energy_and_motion": "O 64%, As 33%"}, {"frequency_cm-1": 86, "symmetry": "A″", "area_percent_of_strongest": 1, "kinetic_energy_and_motion": "O 61%, As 27%"}, {"frequency_cm-1": 91, "symmetry": "A″", "area_percent_of_strongest": "<1", "kinetic_energy_and_motion": "As 49%, O 46%"}, {"frequency_cm-1": 104, "symmetry": "A″", "area_percent_of_strongest": "<1", "kinetic_energy_and_motion": "As 49%, O 42%"}, {"frequency_cm-1": 112, "symmetry": "A′", "area_percent_of_strongest": "<1", "kinetic_energy_and_motion": "O 69%, Ga 17%"}, {"frequency_cm-1": 113, "symmetry": "A″", "area_percent_of_strongest": 1, "kinetic_energy_and_motion": "O 51%, As 39%"}, {"frequency_cm-1": 114, "symmetry": "A′", "area_percent_of_strongest": 2, "kinetic_energy_and_motion": "As 51%, O 39%"}, {"frequency_cm-1": 132, "symmetry": "A′", "area_percent_of_strongest": 3, "kinetic_energy_and_motion": "As 54%, O 37%"}, {"frequency_cm-1": 141, "symmetry": "A″", "area_percent_of_strongest": 1, "kinetic_energy_and_motion": "O 62%, As 33%"}, {"frequency_cm-1": 146, "symmetry": "A′", "area_percent_of_strongest": 2, "kinetic_energy_and_motion": "O 55%, As 26%, Ga 18%"}, {"frequency_cm-1": 149, "symmetry": "A″", "area_percent_of_strongest": 3, "kinetic_energy_and_motion": "O 46%, As 28%, Ga 26%"}, {"frequency_cm-1": 172, "symmetry": "A′", "area_percent_of_strongest": 5, "kinetic_energy_and_motion": "O 70%, As 16%"}, {"frequency_cm-1": 176, "symmetry": "A″", "area_percent_of_strongest": 4, "kinetic_energy_and_motion": "O 61%, As 34%"}, {"frequency_cm-1": 183, "symmetry": "A′", "area_percent_of_strongest": 4, "kinetic_energy_and_motion": "O 54%, As 24%, Ga 23%"}, {"frequency_cm-1": 185, "symmetry": "A′", "area_percent_of_strongest": 3, "kinetic_energy_and_motion": "O 63%, As 20%, Ga 17%"}, {"frequency_cm-1": 188, "symmetry": "A″", "area_percent_of_strongest": 4, "kinetic_energy_and_motion": "O 69%, As 17%"}, {"frequency_cm-1": 196, "symmetry": "A″", "area_percent_of_strongest": 3, "kinetic_energy_and_motion": "O 52%, As 28%, Ga 20%"}, {"frequency_cm-1": 205, "symmetry": "A′", "area_percent_of_strongest": 4, "kinetic_energy_and_motion": "As 49%, O 48%"}, {"frequency_cm-1": 206, "symmetry": "A″", "area_percent_of_strongest": 2, "kinetic_energy_and_motion": "Ga 43%, O 39%, As 18%"}, {"frequency_cm-1": 212, "symmetry": "A′", "area_percent_of_strongest": 10, "kinetic_energy_and_motion": "O 50%, Ga 26%, As 24%"}, {"frequency_cm-1": 218, "symmetry": "A″", "area_percent_of_strongest": 2, "kinetic_energy_and_motion": "O 73%, As 21%"}, {"frequency_cm-1": 223, "symmetry": "A′", "area_percent_of_strongest": 8, "kinetic_energy_and_motion": "O 59%, Ga 31%"}, {"frequency_cm-1": 230, "symmetry": "A″", "area_percent_of_strongest": 2, "kinetic_energy_and_motion": "O 50%, As 31%, Ga 19%"}, {"frequency_cm-1": 239, "symmetry": "A″", "area_percent_of_strongest": 1, "kinetic_energy_and_motion": "Ga 48%, O 38%"}, {"frequency_cm-1": 243, "symmetry": "A′", "area_percent_of_strongest": 3, "kinetic_energy_and_motion": "O 55%, As 27%, Ga 18%"}, {"frequency_cm-1": 255, "symmetry": "A″", "area_percent_of_strongest": 2, "kinetic_energy_and_motion": "O 69%, As 23%"}, {"frequency_cm-1": 258, "symmetry": "A′", "area_percent_of_strongest": 6, "kinetic_energy_and_motion": "O 73%"}, {"frequency_cm-1": 267, "symmetry": "A′", "area_percent_of_strongest": 4, "kinetic_energy_and_motion": "O 70%, As 27%"}, {"frequency_cm-1": 272, "symmetry": "A″", "area_percent_of_strongest": 12, "kinetic_energy_and_motion": "O 66%, As 33%"}, {"frequency_cm-1": 282, "symmetry": "A″", "area_percent_of_strongest": 2, "kinetic_energy_and_motion": "O 75%, As 21%"}, {"frequency_cm-1": 284, "symmetry": "A″", "area_percent_of_strongest": 3, "kinetic_energy_and_motion": "O 79%, As 19%"}, {"frequency_cm-1": 284, "symmetry": "A′", "area_percent_of_strongest": 3, "kinetic_energy_and_motion": "O 73%, As 21%"}, {"frequency_cm-1": 291, "symmetry": "A′", "area_percent_of_strongest": 4, "kinetic_energy_and_motion": "O 68%, As 24%"}, {"frequency_cm-1": 313, "symmetry": "A′", "area_percent_of_strongest": 5, "kinetic_energy_and_motion": "O 70%, As 26%"}, {"frequency_cm-1": 314, "symmetry": "A″", "area_percent_of_strongest": 3, "kinetic_energy_and_motion": "O 63%, As 33%"}, {"frequency_cm-1": 324, "symmetry": "A′", "area_percent_of_strongest": 4, "kinetic_energy_and_motion": "O 76%, As 16%"}, {"frequency_cm-1": 329, "symmetry": "A″", "area_percent_of_strongest": 7, "kinetic_energy_and_motion": "O 78%, As 21%"}, {"frequency_cm-1": 335, "symmetry": "A′", "area_percent_of_strongest": 19, "kinetic_energy_and_motion": "O 81%, As 19%"}, {"frequency_cm-1": 338, "symmetry": "A″", "area_percent_of_strongest": 4, "kinetic_energy_and_motion": "O 82%, As 17%"}, {"frequency_cm-1": 358, "symmetry": "A″", "area_percent_of_strongest": 8, "kinetic_energy_and_motion": "O 83%, As 16%"}, {"frequency_cm-1": 371, "symmetry": "A′", "area_percent_of_strongest": 100, "kinetic_energy_and_motion": "O 87%"}, {"frequency_cm-1": 380, "symmetry": "A′", "area_percent_of_strongest": 11, "kinetic_energy_and_motion": "O 80%, As 15%"}, {"frequency_cm-1": 385, "symmetry": "A″", "area_percent_of_strongest": 4, "kinetic_energy_and_motion": "O 80%"}, {"frequency_cm-1": 394, "symmetry": "A″", "area_percent_of_strongest": 6, "kinetic_energy_and_motion": "O 81%"}, {"frequency_cm-1": 403, "symmetry": "A′", "area_percent_of_strongest": 5, "kinetic_energy_and_motion": "O 71%, As 20%"}, {"frequency_cm-1": 408, "symmetry": "A′", "area_percent_of_strongest": 7, "kinetic_energy_and_motion": "O 83%"}, {"frequency_cm-1": 423, "symmetry": "A″", "area_percent_of_strongest": "<1", "kinetic_energy_and_motion": "O 79%, As 18%"}, {"frequency_cm-1": 427, "symmetry": "A′", "area_percent_of_strongest": 2, "kinetic_energy_and_motion": "O 71%, As 19%"}, {"frequency_cm-1": 436, "symmetry": "A″", "area_percent_of_strongest": 1, "kinetic_energy_and_motion": "O 77%"}, {"frequency_cm-1": 451, "symmetry": "A′", "area_percent_of_strongest": 4, "kinetic_energy_and_motion": "O 79%, As 16%"}, {"frequency_cm-1": 458, "symmetry": "A″", "area_percent_of_strongest": "<1", "kinetic_energy_and_motion": "O 75%, As 17%"}, {"frequency_cm-1": 476, "symmetry": "A′", "area_percent_of_strongest": 38, "kinetic_energy_and_motion": "O 68%, As 30%"}, {"frequency_cm-1": 499, "symmetry": "A″", "area_percent_of_strongest": 2, "kinetic_energy_and_motion": "O 65%, As 31%"}, {"frequency_cm-1": 499, "symmetry": "A′", "area_percent_of_strongest": 2, "kinetic_energy_and_motion": "O 63%, As 36%"}, {"frequency_cm-1": 503, "symmetry": "A″", "area_percent_of_strongest": 1, "kinetic_energy_and_motion": "O 66%, As 33%"}, {"frequency_cm-1": 546, "symmetry": "A′", "area_percent_of_strongest": 10, "kinetic_energy_and_motion": "O 66%, As 33%"}, {"frequency_cm-1": 552, "symmetry": "A″", "area_percent_of_strongest": 2, "kinetic_energy_and_motion": "O 66%, As 34%"}, {"frequency_cm-1": 802, "symmetry": "A′", "area_percent_of_strongest": 2, "kinetic_energy_and_motion": "O 93%; stretches As–O"}, {"frequency_cm-1": 820, "symmetry": "A″", "area_percent_of_strongest": 2, "kinetic_energy_and_motion": "O 90%; stretches As–O"}, {"frequency_cm-1": 828, "symmetry": "A′", "area_percent_of_strongest": 9, "kinetic_energy_and_motion": "O 86%; stretches As–O"}, {"frequency_cm-1": 832, "symmetry": "A″", "area_percent_of_strongest": 1, "kinetic_energy_and_motion": "O 89%; stretches As–O"}, {"frequency_cm-1": 869, "symmetry": "A′", "area_percent_of_strongest": 1, "kinetic_energy_and_motion": "O 88%; stretches As–O"}, {"frequency_cm-1": 869, "symmetry": "A″", "area_percent_of_strongest": 1, "kinetic_energy_and_motion": "O 87%; stretches As–O"}, {"frequency_cm-1": 896, "symmetry": "A′", "area_percent_of_strongest": 15, "kinetic_energy_and_motion": "O 78%, As 22%; stretches As–O"}, {"frequency_cm-1": 903, "symmetry": "A″", "area_percent_of_strongest": 18, "kinetic_energy_and_motion": "O 81%, As 19%; stretches As–O"}, {"frequency_cm-1": 918, "symmetry": "A″", "area_percent_of_strongest": 5, "kinetic_energy_and_motion": "O 91%; stretches As–O"}, {"frequency_cm-1": 919, "symmetry": "A′", "area_percent_of_strongest": 4, "kinetic_energy_and_motion": "O 91%; stretches As–O"}, {"frequency_cm-1": 920, "symmetry": "A′", "area_percent_of_strongest": 3, "kinetic_energy_and_motion": "O 87%; stretches As–O"}, {"frequency_cm-1": 927, "symmetry": "A″", "area_percent_of_strongest": 3, "kinetic_energy_and_motion": "O 86%; stretches As–O"}, {"frequency_cm-1": 940, "symmetry": "A′", "area_percent_of_strongest": 17, "kinetic_energy_and_motion": "O 89%; stretches As–O"}, {"frequency_cm-1": 944, "symmetry": "A″", "area_percent_of_strongest": 5, "kinetic_energy_and_motion": "O 93%; stretches As–O"}, {"frequency_cm-1": 950, "symmetry": "A″", "area_percent_of_strongest": 7, "kinetic_energy_and_motion": "O 90%; stretches As–O"}, {"frequency_cm-1": 952, "symmetry": "A′", "area_percent_of_strongest": 13, "kinetic_energy_and_motion": "O 88%; stretches As–O"}, {"frequency_cm-1": 970, "symmetry": "A′", "area_percent_of_strongest": 83, "kinetic_energy_and_motion": "O 90%; stretches As–O"}, {"frequency_cm-1": 1017, "symmetry": "A″", "area_percent_of_strongest": 2, "kinetic_energy_and_motion": "O 82%, As 18%; stretches As–O"}], "optical_modes_by_where_symmetry_allows_them": {"Raman and infrared": "37A′ + 38A″"}, "mean_electronic_permittivity": 3.13}, "ground_state": {"method": "r²SCAN", "program": "dft", "energy_above_hull_meV_per_atom": 34, "magnetic_order": "none"}, "notes_on_the_results": {"notes": ["The line at 970 cm⁻¹ is 83% as strong as the strongest, so a small error could make them change places.", "In the vibration at 371 cm⁻¹, with the largest move of an atom taken as 0.1 Å, the first-order changes of length include +0.01 to +0.04 Å for As–O (1.64 to 1.75 Å long, and changing most at 1.75) and +0.02 to +0.06 Å for Ga–O (1.95 to 1.98 Å long, and changing most at 1.97).", "For the three strongest lines, the sites with at least 15% of the kinetic energy are: O1 (18%) and O6 (15%) in the A′ line at 371 cm⁻¹; O4 (45%) and O2 (28%) in the A′ line at 970 cm⁻¹; O5 (29%) and O1 (16%) in the A′ line at 476 cm⁻¹. An element's sites are numbered in the structure's order."]}, "run_times": {"this_property": ["r²SCAN DFPT Γ-point phonons, permittivity and Born charges with their ground state (26 atoms, 36 k-points, further k-points of its own for the field's response): 3.5 min on 16 vCPUs (Intel Xeon).", "r²SCAN DFPT Raman tensors and χ⁽²⁾ with their ground state (26 atoms, 18 k-points, 48-point k-mesh for the density and further k-points of its own for the field's response): 5.8 min on 16 vCPUs (Intel Xeon).", "Together these used 2.5 vCPU-hours."]}}